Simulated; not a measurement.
{"formula": "Fe3Co", "space_group": "Pmma", "property": "orbital make-up of the electronic states", "method": {"name": "r²SCAN, with Löwdin's projections of the states", "program": "our DFT code", "known_error": "In our tests on 61 crystals, our DFT code and VASP agreed within 0.05 eV on a centre and 1 point on a share nine times in ten, but another choice of orbitals often changes a share by 10 to 60% of itself, and typically moves a centre by 0.1 eV, or by 0.3 for an early metal's d and 0.7 for a metal's p."}, "notes": ["Our DFT code projects the states on free atoms' orbitals, made orthogonal by Löwdin's method, and our own script averages over energy, so counts and shares are approximate.", "A shell's centre is the mean energy of the middle 80% of its filled states, over all its element's atoms, and its marks are the means around their 10% and 90% points. Its count includes its share of the bonds, so a formally empty shell has one too.", "Energies are from the Fermi level, and states are counted down to −12 eV. A shell may have gaps between its marks, so its centre is a mean and needn't be a level. Weight in a distant band can pull a mark far out, and the centre too.", "Densities of states are of both spins, and are converged to about 5%, except beside narrow peaks and in dips. Those at the Fermi level are averaged over about 0.1 eV, so beside a steep edge they take in its tail.", "The rest of the states lies in shells that aren't named, such as most elements' outer s, or in no orbital, as between the atoms. Most metals' empty p shells aren't projected on, so their neighbours' counts and shares take in part of that weight.", "The remaining notes are on the crystal's structure and ground state.", "r²SCAN puts the magnetic metals Cr, Fe and Co too low in energy beside many of their compounds, so one that has been made can seem unstable, most of all where that element is among its competing phases.", "r²SCAN can give a metal moments that are too large, or that the real one lacks, and can choose the wrong order."], "caution": "The crystal's structure or ground state is in some doubt; see the notes after the results.", "values": {"filled_shells": {"Fe 3d": {"electrons_per_atom": 6.8, "centre_eV": -2.51, "lower_mark_eV": -4.6, "upper_mark_eV": -0.8}, "Co 3d": {"electrons_per_atom": 7.7, "centre_eV": -2.78, "lower_mark_eV": -4.8, "upper_mark_eV": -1.2}}, "states_at_the_fermi_level_per_eV_per_atom": 0.33, "mean_states_per_eV_per_atom_in_ranges_from_the_fermi_level": {"−1.5 to 0 eV": 1.18, "−0.3 to 0 eV": 0.49, "0 to 0.3 eV": 0.35, "0 to 1.5 eV": 0.61}, "shares_at_the_fermi_level_percent": {"Fe 3d": 65, "Co 3d": 13, "the rest": 22}, "states_at_the_fermi_level_per_eV_per_atom_of_its_element": {"Fe 3d": 0.29, "Co 3d": 0.17}}, "structure": {"cell": {"a": 2.831, "b": 4.022, "c": 8.059}, "sites": [["Fe", "2e", 0.25, 0, 0.1258], ["Fe", "2e", 0.25, 0, 0.6249], ["Fe", "2f", 0.25, 0.5, 0.3713], ["Co", "2f", 0.25, 0.5, 0.8773]], "relaxed_in": "r²SCAN", "starting_structure": "a calculated one from the Alexandria database"}, "ground_state": {"method": "r²SCAN", "program": "our DFT code", "energy_above_hull_meV_per_atom": 27, "magnetic_order": "ferromagnetic"}, "notes_on_the_results": {"notes": ["Within 1.5 eV of the Fermi level the density of states, per eV and atom and averaged over about 0.1 eV, is highest (1.94) at the lower end of that range. Within 1.5 eV of the Fermi level it is lowest (0.32) at +0.05 eV.", "The remaining notes are on the crystal's structure and ground state.", "Another structure of this formula, one from the Materials Project in space group P4/mmm, lies 21 meV per atom below the crystal."]}, "run_times": {"this_property": ["Our DFT code, r²SCAN single point with density of states (8 atoms, 585 k-points, 2,944-point k-mesh for the density of states, spin-polarised): 50 s on 16 vCPUs (AMD EPYC)."]}}